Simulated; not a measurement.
{"formula": "NiV2F12", "space_group": "P-1", "property": "magnetic ground state among collinear orders", "method": {"name": "r²SCAN+U+rVV10 (U = 2.4 eV on Ni and 1 eV on V)", "program": "dft", "known_error": "On oxides and halides with a U in our tests, it told rightly whether a magnet has a net moment or is an antiferromagnet in 158 of 184, missed measured ordered moments by 0.3 μB on average, and gave an order to 10 of 11 that really have none. Its competing phases and elements may have used one too. Put on one zero, their energies agreed within 0.13 meV per atom in nine of ten, but about one magnetic run in fifty ended in another state."}, "notes": ["The moments are spins alone, and a site's is that within a sphere whose radius is about 0.4 of its atom's shortest bond.", "In our tests on five chlorides and bromides, the gap in r²SCAN with a U was up to 1.5 eV too narrow. We have tested no fluoride, whose gap may be several eV too narrow."], "caution": "Some of these results are doubtful; see the notes after them.", "structure": {"cell": {"a": 4.797, "b": 5.169, "c": 8.438, "alpha": 74.38, "beta": 89.78, "gamma": 62.85}, "sites": [["Ni", "1a", 0, 0, 0], ["V", "2i", 0.2608, 0.5115, 0.7359], ["F", "2i", 0.0232, 0.2707, 0.4344], ["F", "2i", 0.0032, 0.7342, 0.8672], ["F", "2i", 0.0698, 0.2659, 0.802], ["F", "2i", 0.438, 0.7404, 0.7078], ["F", "2i", 0.4629, 0.7383, 0.066], ["F", "2i", 0.4816, 0.7331, 0.3627]], "relaxed_in": "r²SCAN+U+rVV10 (U = 2.4 eV on Ni and 1 eV on V)", "starting_structure": "a guess, made by putting other elements into another crystal's structure, and relaxing or resizing it with learned potentials"}, "values": {"magnetic_order": "ferromagnetic", "kind_of_order_is_decided_in_this_method": false, "net_moment_μB_per_formula_unit": 2.0, "magnetisation_T": 0.13, "site_moments_μB": {"Ni": 1.75}}, "ground_state": {"method": "r²SCAN+U+rVV10", "program": "dft", "energy_above_hull_meV_per_atom": 0}, "notes_on_the_results": {"notes": ["The lowest orders that were compared lie within 1 meV per magnetic atom of each other, so in this method the crystal would order only below about 10 K, if at all, unless other pairs of spins couple more strongly.", "The magnetic order is undecided, since the lowest states are too close to rank with confidence. One of them has opposed spins and no net moment, and the values are for another.", "This is the lowest state found from nine collinear starts. With the full k-points, and relaxed only where that promised a gain, the best other state, in which the share of Ni–Ni pairs that are opposed is all at 4.80 Å, all at 5.17 Å and none at 8.44 Å, lies within 0.1 meV per Ni of it."]}}